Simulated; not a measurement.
{"formula": "La9AlSn2", "space_group": "P4/mmm", "property": "orbital make-up of the electronic states", "method": {"name": "r²SCAN, with Löwdin's projections of the states", "program": "our DFT code", "known_error": "In our tests on 61 crystals, our DFT code and VASP agreed within 0.05 eV on a centre and 1 point on a share nine times in ten, but another choice of orbitals often changes a share by 10 to 60% of itself, and typically moves a centre by 0.1 eV, or by 0.3 for an early metal's d and 0.7 for a metal's p."}, "notes": ["Our DFT code projects the states on free atoms' orbitals, made orthogonal by Löwdin's method, and our own script averages over energy, so counts and shares are approximate.", "A shell's centre is the mean energy of the middle 80% of its filled states, over all its element's atoms, and its marks are the means around their 10% and 90% points. Its count includes its share of the bonds, so a formally empty shell has one too.", "Energies are from the Fermi level, and states are counted down to −12 eV, or −17 for La 5d, Al 3p, Sn 5s and Sn 5p. A shell may have gaps between its marks, so its centre is a mean and needn't be a level. Weight in a distant band can pull a mark far out, and the centre too.", "Densities of states are of both spins, and are converged to about 5%, except beside narrow peaks and in dips. Those at the Fermi level are averaged over about 0.1 eV, so beside a steep edge they take in its tail.", "The rest of the states lies in shells that aren't named, such as most elements' outer s, or in no orbital, as between the atoms. Most metals' empty p shells aren't projected on, so their neighbours' counts and shares take in part of that weight.", "The d shell of La is wide enough to take in part of the neighbours' states, so its weight in the filled states and at the Fermi level can be too high.", "The f shell of La is empty in the free atom, so its count is mixed in from other states, and its weight in the filled states and at the Fermi level depends much on the projection.", "These states are calculated without spin–orbit coupling, which would split Sn 5p."], "caution": "The crystal's structure or ground state is in some doubt; see the notes after the results.", "values": {"filled_shells": {"La 5d": {"electrons_per_atom": 2.3, "centre_eV": -1.18, "lower_mark_eV": -3.5, "upper_mark_eV": -0.2}, "La 4f": {"electrons_per_atom": 0.1, "centre_eV": -0.85, "lower_mark_eV": -2.3, "upper_mark_eV": -0.1}, "Al 3p": {"electrons_per_atom": 2.1, "centre_eV": -1.12, "lower_mark_eV": -2.0, "upper_mark_eV": -0.4}, "Sn 5s": {"electrons_per_atom": 1.3, "centre_eV": -7.11, "lower_mark_eV": -7.3, "upper_mark_eV": -6.7}, "Sn 5p": {"electrons_per_atom": 2.9, "centre_eV": -1.88, "lower_mark_eV": -2.6, "upper_mark_eV": -1.0}}, "states_at_the_fermi_level_per_eV_per_atom": 1.25, "mean_states_per_eV_per_atom_in_ranges_from_the_fermi_level": {"−1.5 to 0 eV": 1.04, "−0.3 to 0 eV": 1.14, "0 to 0.3 eV": 1.19, "0 to 1.5 eV": 1.36}, "shares_at_the_fermi_level_percent": {"La 5d": 78, "La 4f": 8, "Sn 5p": 4, "Al 3p": 3, "the rest": 7}, "states_at_the_fermi_level_per_eV_per_atom_of_its_element": {"La 5d": 1.3, "La 4f": 0.14, "Al 3p": 0.4, "Sn 5s": 0.012, "Sn 5p": 0.27}}, "structure": {"cell": {"a": 5.032, "c": 15.082}, "sites": [["La", "1a", 0, 0, 0], ["La", "2e", 0, 0.5, 0.5], ["La", "2g", 0, 0, 0.3315], ["La", "4i", 0, 0.5, 0.1641], ["Al", "1c", 0.5, 0.5, 0], ["Sn", "2h", 0.5, 0.5, 0.332]], "relaxed_in": "r²SCAN", "starting_structure": "a calculated one from the Alexandria database"}, "ground_state": {"method": "r²SCAN", "program": "our DFT code", "energy_above_hull_meV_per_atom": 13, "magnetic_order": "ferromagnetic", "kind_of_order_is_decided_in_this_method": false}, "notes_on_the_results": {"notes": ["Within 1.5 eV of the Fermi level the density of states, per eV and atom and averaged over about 0.1 eV, is highest (1.92) at +1.00 eV. Within 1.5 eV of the Fermi level it is lowest (0.81) at −0.55 eV.", "The remaining notes are on the crystal's structure and ground state.", "The magnetic order is undecided, since the lowest states are too close to rank with confidence. DFT often gives a metal weak moments that the real one lacks, so this one's may not be real."]}, "run_times": {"this_property": ["Our DFT code, r²SCAN single point with density of states (12 atoms, 147 k-points, 845-point k-mesh for the density of states, spin-polarised): 59 s on 16 vCPUs (AMD EPYC)."]}}